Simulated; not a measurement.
{"material": "P-3m1 Sb₂Te(0001) on P6₃/mmc Nb₄AlC₃(0001)", "family": "joints between two conductors", "design": {"substrate": "Nb4AlC3", "film": "Sb2Te", "fit": 1}, "method": "One abrupt interface between two stoichiometric slabs in vacuum, at 0 K, with the film strained to the substrate. Indices are on the axes of each space group's standard setting. Each crystal was relaxed beforehand in r²SCAN+rVV10 in VASP. The learned potential PET-MAD ranked its faces and endings, and with D3 chose the arrangement, and but for magnetic metals and some other magnets set the film's thinning and inner displacements and each slab's far face, which DFT holds as they are. r²SCAN+rVV10 in our DFT code (PAW, 480 eV, dipole correction) relaxed up to 6 Å on each side of the interface, and the same atoms of each slab alone, for up to three pairs of endings. The values are those of the pair with the highest work of separation less the cost of its two cuts, which is the potential's less what the bare slabs gain in DFT.", "check_against_measurements": {"summary": "The works were compared with published values for 30 pairs. The 6 pairs of solid elements, whose values rest on estimated surface energies, were 0.27 J/m² off (root mean square), but the 24 of a metal on a carbide, nitride or boride, mostly measured as liquid drops and then raised by 28% (the median by which the solid metals' calculated surface energies exceed their liquids' measured surface tensions), were 1.3 J/m² too high on average, and their differences hardly beat predicting none (1.15 against 1.26 J/m²). The work functions of 41 faces, nearly all of elements, were 0.31 eV off, and 0.11 eV too low on average. Works between other compounds, and the distance, are unchecked. About a fifth of the library was added after this comparison: most of its magnets, ordered alloys and semimetals, every crystal of over 24 atoms, and those with Pr, Nd or a noble gas.", "properties": {"work of separation": {"bar": "missed, with an error in a change of 1.18 J/m², against a bar of 0.45 and 1.44 for predicting no change", "least_change_taken_as_resolved": "1.45 J/m²"}, "contact potential": {"bar": "missed, with an error in a change of 0.41 eV, against a bar of 0.30 and 0.82 for predicting no change", "least_change_taken_as_resolved": "0.45 eV"}}}, "warnings": ["Nothing tests how far the two crystals would react in time, or whether this interface could be grown. Other faces, endings or oxygen contents can give very different values."], "caution": "Some of these results are doubtful; see the notes after them.", "substrate": {"formula": "Nb4AlC3", "space_group": "P6_3/mmc", "lattice_lengths_A": [3.135, 3.135, 24.262], "face": "(0001)", "cells_in_the_ending": 1, "outer_planes_before_relaxing": "Nb, C at 1.2 Å, Nb at 2.5 Å", "on_the_relaxed_bare_face": "each element's outermost atom lies at a depth of 0.0 Å for Nb, 1.1 Å for C and 9.8 Å for Al", "bare_work_function_eV": 4.6}, "film": {"formula": "Sb2Te", "space_group": "P-3m1", "lattice_lengths_A": [4.316, 4.316, 17.768], "face": "(0001)", "cells_in_the_ending": 1, "outer_planes_before_relaxing": "Te, Sb at 1.7 Å", "on_the_relaxed_bare_face": "each element's outermost atom lies at a depth of 0.0 Å for Te and 1.7 Å for Sb", "note": "The lattice lengths are the unstrained crystal's, and the bare levels the strained film's.", "bare_work_function_eV": 4.26}, "fit": "7 cells of Sb₂Te(0001) on 13 of Nb₄AlC₃(0001), with [1-540] along [7-5-20], in 110.7 Å² and 167 atoms; the film is strained by −1.0% and −1.0% in the plane and +1.8% along its normal", "values": {"work_of_separation_J_per_m2": 2.13, "shortest_distance_across_A": 2.77, "contact_potential_eV": -0.34}, "standard_errors": {"contact_potential_eV": 0.07}, "definitions": {"work_of_separation_J_per_m2": "The energy to part the interface into two relaxed slabs, with the film still strained.", "shortest_distance_across_A": "The shortest distance between an atom of the substrate and one of the film.", "contact_potential_eV": "The film's work function less the substrate's, on the bare faces that join.", "standard_errors": "Rough allowances for tied endings, a field in a slab, charge in r²SCAN's bands or a semimetal's gap on the k-mesh. They aren't statistical, and leave out the method's own error."}, "search": ["the learned potential PET-MAD, with D3's dispersion, relaxed 64 placings of 4 pairs of endings, and has a work of separation of 2.45 J/m² for this one", "Nb₄AlC₃ ends, before relaxing and in one cell of its face, in Nb, C at 1.2 Å, Nb at 2.5 Å", "Sb₂Te ends, before relaxing and in one cell of its face, in Te, Sb at 1.7 Å"], "other_endings": ["in the same DFT with Sb₂Te ending in Sb, Sb at 1.5 Å, which ranks 0.20 J/m² behind: contact potential −0.37 eV and work of separation 1.93 J/m², with a bare work function of 4.23 eV for Sb₂Te and Sb–Nb nearest across (its joined cell's furthest atom, of Sb, moved 0.30 Å)", "in the same DFT with Nb₄AlC₃ ending in Al, Nb at 2.3 Å and Sb₂Te ending in Sb, Sb at 1.5 Å, which ranks 0.81 J/m² behind: contact potential −0.06 eV and work of separation 1.31 J/m², with a bare work function of 4.28 eV for Nb₄AlC₃, a bare work function of 4.23 eV for Sb₂Te and Sb–Al nearest across (its joined cell's furthest atom, of Sb, moved 1.23 Å; less sure, for a rearranged joined cell)"], "bonding": "shortest distance across 2.77 Å (Te–Nb, the film's atom first); contacts within 1.17 times their covalent radii and 0.7 Å of both atoms' shortest: Te–Nb 19.0 per nm² at 2.77–3.32 Å, Sb–Nb 2.7 per nm² at 2.91–2.93 Å", "structure": {"cell_A": [[-3.135, 10.861, 0.0], [-7.838, -8.146, 0.0], [0.0, 0.0, 40.96]], "symbols": "Al Nb C Nb C Nb C Nb Al Nb C Nb C Nb C Nb Al Nb C Nb C Nb C Nb Al Nb C Nb C Nb C Nb Al Nb C Nb C Nb C Nb Al Nb C Nb C Nb C Nb Al Nb C Nb C Nb C Nb Al Nb C Nb C Nb C Nb Al Nb C Nb C Nb C Nb Al Nb C Nb C Nb C Nb Al Nb C Nb C Nb C Nb Al Nb C Nb C Nb C Nb Al Nb C Nb C Nb C Nb Sb Sb Sb Sb Te Sb Te Sb Te Sb Sb Sb Sb Te Sb Te Sb Te Sb Sb Sb Sb Te Sb Te Sb Te Sb Sb Sb Sb Te Sb Te Sb Te Sb Sb Sb Sb Te Sb Te Sb Te Sb Sb Sb Sb Te Sb Te Sb Te Sb Sb Sb Sb Te Sb Te Sb Te", "substrate_atoms": 104, "positions_from_the_learned_potential_A": [[-4.7, -4.53, 6.61], [-6.27, -5.43, 8.81], [-6.27, -3.62, 9.99], [-4.71, -4.52, 11.29], [-6.29, -5.42, 12.63], [-6.27, -3.58, 13.97], [-4.7, -4.49, 15.24], [-6.23, -5.42, 16.38], [-6.27, -1.81, 6.61], [-7.84, -2.71, 8.81], [-7.84, -0.91, 9.99], [-6.27, -1.81, 11.29], [-7.84, -2.72, 12.61], [-7.88, -0.93, 13.98], [-6.32, -1.79, 15.29], [-7.84, -2.71, 16.57], [-7.83, 0.9, 6.61], [-9.41, 0.0, 8.81], [-9.41, 1.81, 9.99], [-7.84, 0.91, 11.29], [-9.41, 0.01, 12.62], [-9.43, 1.83, 13.96], [-7.87, 0.9, 15.23], [-9.4, -0.02, 16.44], [-3.13, -1.81, 6.61], [-4.71, -2.71, 8.81], [-4.7, -0.91, 9.99], [-3.14, -1.81, 11.29], [-4.7, -2.72, 12.62], [-4.68, -0.91, 13.98], [-3.13, -1.81, 15.33], [-4.72, -2.71, 16.43], [-4.7, 0.9, 6.61], [-6.27, 0.0, 8.81], [-6.27, 1.81, 9.99], [-4.71, 0.91, 11.29], [-6.27, -0.02, 12.63], [-6.27, 1.81, 13.92], [-4.71, 0.9, 15.26], [-6.3, 0.03, 16.36], [-6.27, 3.62, 6.61], [-7.84, 2.72, 8.81], [-7.84, 4.53, 9.99], [-6.27, 3.62, 11.29], [-7.85, 2.71, 12.62], [-7.84, 4.53, 13.93], [-6.27, 3.62, 15.17], [-7.81, 2.73, 16.37], [-1.56, 0.9, 6.61], [-3.14, 0.0, 8.81], [-3.14, 1.81, 9.99], [-1.57, 0.91, 11.29], [-3.13, -0.02, 12.63], [-3.14, 1.79, 13.95], [-1.57, 0.9, 15.34], [-3.12, 0.06, 16.49], [-3.13, 3.62, 6.61], [-4.71, 2.72, 8.81], [-4.7, 4.53, 9.99], [-3.14, 3.62, 11.29], [-4.69, 2.71, 12.61], [-4.7, 4.53, 13.93], [-3.12, 3.6, 15.24], [-4.74, 2.73, 16.37], [-4.7, 6.33, 6.61], [-6.27, 5.43, 8.81], [-6.27, 7.24, 9.99], [-4.71, 6.34, 11.29], [-6.27, 5.44, 12.62], [-6.25, 7.25, 13.95], [-4.69, 6.34, 15.26], [-6.27, 5.39, 16.37], [-9.4, 3.62, 6.61], [-0.0, 0.0, 8.81], [-7.84, -6.34, 9.99], [-9.41, 3.62, 11.29], [-0.01, 0.01, 12.63], [-7.86, -6.34, 13.99], [-9.42, 3.63, 15.27], [-10.93, 2.66, 16.5], [-7.83, -4.53, 6.61], [-1.57, 2.72, 8.81], [-1.57, 4.53, 9.99], [-7.84, -4.52, 11.29], [-1.57, 2.71, 12.62], [-1.53, 4.5, 13.97], [-7.8, -4.5, 15.31], [-1.56, 2.73, 16.44], [-9.4, -1.81, 6.61], [-3.14, 5.43, 8.81], [-3.14, 7.24, 9.99], [-9.41, -1.81, 11.29], [-3.12, 5.44, 12.63], [-3.13, 7.27, 13.99], [-9.41, -1.86, 15.29], [-3.15, 5.39, 16.37], [-3.13, 9.05, 6.61], [-4.71, 8.15, 8.81], [-1.57, -0.91, 9.99], [-3.14, 9.05, 11.29], [-4.69, 8.16, 12.63], [-1.56, -0.9, 14.0], [-3.14, 9.05, 15.34], [-4.77, 8.13, 16.49], [-4.28, 5.03, 34.35], [-2.04, 4.0, 32.82], [-4.05, 2.58, 30.49], [-4.28, 5.03, 28.95], [-2.04, 4.0, 26.33], [-4.06, 2.58, 24.62], [-4.3, 5.02, 22.5], [-2.08, 4.02, 20.89], [-3.29, 2.16, 18.62], [-6.07, 1.16, 34.35], [-3.83, 0.12, 32.82], [-5.85, -1.3, 30.49], [-6.07, 1.16, 28.95], [-3.83, 0.12, 26.33], [-5.85, -1.3, 24.62], [-6.07, 1.17, 22.5], [-3.95, -0.03, 20.77], [-6.05, -1.34, 18.76], [-1.82, 1.54, 34.35], [-7.41, -7.64, 32.82], [-1.59, -0.91, 30.49], [-1.82, 1.54, 28.95], [-7.42, -7.64, 26.33], [-1.59, -0.92, 24.62], [-1.86, 1.52, 22.63], [-7.47, -7.47, 20.75], [-1.58, -0.91, 18.73], [-7.86, -2.72, 34.35], [-5.62, -3.76, 32.82], [-7.64, -5.18, 30.49], [-7.86, -2.72, 28.95], [-5.63, -3.76, 26.33], [-7.64, -5.18, 24.62], [-7.86, -2.73, 22.68], [-5.62, -3.8, 20.9], [-7.55, -5.03, 18.78], [-3.61, -2.34, 34.35], [-4.5, 7.49, 32.82], [-6.52, 6.07, 30.49], [-3.61, -2.34, 28.95], [-4.51, 7.49, 26.33], [-6.52, 6.07, 24.62], [-3.57, -2.36, 22.65], [-4.32, 7.46, 20.75], [-6.54, 6.95, 18.62], [-10.33, 0.77, 34.35], [-8.09, -0.27, 32.82], [-2.26, 6.46, 30.49], [-10.33, 0.77, 28.95], [-8.09, -0.27, 26.33], [-2.27, 6.45, 24.62], [-10.32, 0.81, 22.65], [-8.04, -0.25, 20.9], [-2.15, 6.31, 18.77], [-8.53, 4.65, 34.35], [-6.29, 3.61, 32.82], [-8.31, 2.19, 30.49], [-8.54, 4.65, 28.95], [-6.3, 3.61, 26.33], [-8.31, 2.19, 24.62], [-8.53, 4.64, 22.51], [-6.28, 3.63, 18.65], [-9.03, 1.74, 18.63]], "relaxed_positions_A": [[-4.7, -4.53, 6.61], [-6.27, -5.43, 8.81], [-6.27, -3.62, 9.99], [-4.71, -4.52, 11.29], [-6.28, -5.42, 12.61], [-6.27, -3.59, 13.97], [-4.71, -4.51, 15.24], [-6.27, -5.43, 16.38], [-6.27, -1.81, 6.61], [-7.84, -2.71, 8.81], [-7.84, -0.91, 9.99], [-6.27, -1.81, 11.29], [-7.84, -2.71, 12.61], [-7.86, -0.91, 13.97], [-6.28, -1.8, 15.27], [-7.84, -2.71, 16.47], [-7.83, 0.9, 6.61], [-9.41, 0.0, 8.81], [-9.41, 1.81, 9.99], [-7.84, 0.91, 11.29], [-9.41, 0.0, 12.62], [-9.4, 1.83, 13.95], [-7.84, 0.89, 15.24], [-9.41, 0.01, 16.44], [-3.13, -1.81, 6.61], [-4.71, -2.71, 8.81], [-4.7, -0.91, 9.99], [-3.14, -1.81, 11.29], [-4.7, -2.71, 12.62], [-4.7, -0.9, 13.97], [-3.13, -1.81, 15.28], [-4.69, -2.72, 16.43], [-4.7, 0.9, 6.61], [-6.27, 0.0, 8.81], [-6.27, 1.81, 9.99], [-4.71, 0.91, 11.29], [-6.27, -0.01, 12.62], [-6.27, 1.8, 13.94], [-4.71, 0.9, 15.25], [-6.28, 0.0, 16.38], [-6.27, 3.62, 6.61], [-7.84, 2.72, 8.81], [-7.84, 4.53, 9.99], [-6.27, 3.62, 11.29], [-7.84, 2.72, 12.61], [-7.84, 4.54, 13.94], [-6.27, 3.62, 15.21], [-7.84, 2.72, 16.39], [-1.56, 0.9, 6.61], [-3.14, 0.0, 8.81], [-3.14, 1.81, 9.99], [-1.57, 0.91, 11.29], [-3.13, -0.0, 12.62], [-3.14, 1.81, 13.96], [-1.57, 0.9, 15.28], [-3.12, 0.03, 16.43], [-3.13, 3.62, 6.61], [-4.71, 2.72, 8.81], [-4.7, 4.53, 9.99], [-3.14, 3.62, 11.29], [-4.7, 2.71, 12.61], [-4.69, 4.53, 13.94], [-3.12, 3.63, 15.24], [-4.7, 2.72, 16.39], [-4.7, 6.33, 6.61], [-6.27, 5.43, 8.81], [-6.27, 7.24, 9.99], [-4.71, 6.34, 11.29], [-6.27, 5.44, 12.61], [-6.26, 7.24, 13.95], [-4.69, 6.33, 15.25], [-6.27, 5.43, 16.39], [-9.4, 3.62, 6.61], [-0.0, 0.0, 8.81], [-7.84, -6.34, 9.99], [-9.41, 3.62, 11.29], [-0.01, 0.0, 12.62], [-7.84, -6.33, 13.97], [-9.41, 3.64, 15.25], [-10.96, 2.7, 16.43], [-7.83, -4.53, 6.61], [-1.57, 2.72, 8.81], [-1.57, 4.53, 9.99], [-7.84, -4.52, 11.29], [-1.57, 2.72, 12.62], [-1.55, 4.52, 13.97], [-7.83, -4.51, 15.27], [-1.58, 2.71, 16.43], [-9.4, -1.81, 6.61], [-3.14, 5.43, 8.81], [-3.14, 7.24, 9.99], [-9.41, -1.81, 11.29], [-3.13, 5.44, 12.62], [-3.13, 7.25, 13.97], [-9.4, -1.82, 15.27], [-3.14, 5.43, 16.38], [-3.13, 9.05, 6.61], [-4.71, 8.15, 8.81], [-1.57, -0.91, 9.99], [-3.14, 9.05, 11.29], [-4.7, 8.15, 12.62], [-1.57, -0.9, 13.98], [-3.14, 9.06, 15.28], [-4.73, 8.14, 16.43], [-4.25, 5.04, 34.39], [-2.01, 4.01, 32.85], [-4.03, 2.58, 30.52], [-4.25, 5.04, 28.98], [-2.02, 4.0, 26.36], [-4.03, 2.58, 24.65], [-4.31, 5.04, 22.49], [-2.11, 4.05, 20.94], [-3.3, 2.22, 18.73], [-6.04, 1.16, 34.39], [-3.8, 0.13, 32.85], [-5.82, -1.29, 30.52], [-6.05, 1.16, 28.98], [-3.81, 0.12, 26.36], [-5.82, -1.3, 24.65], [-6.02, 1.2, 22.48], [-3.89, -0.05, 20.67], [-6.04, -1.33, 18.8], [-1.79, 1.55, 34.39], [-7.39, -7.63, 32.85], [-1.56, -0.91, 30.52], [-1.79, 1.55, 28.98], [-7.39, -7.63, 26.36], [-1.57, -0.91, 24.65], [-1.85, 1.5, 22.71], [-7.49, -7.53, 20.65], [-1.57, -0.92, 18.75], [-7.84, -2.72, 34.39], [-5.6, -3.75, 32.85], [-7.61, -5.17, 30.52], [-7.84, -2.72, 28.98], [-5.6, -3.75, 26.36], [-7.61, -5.18, 24.65], [-7.85, -2.73, 22.75], [-5.6, -3.86, 20.94], [-7.54, -5.04, 18.82], [-3.58, -2.33, 34.39], [-4.48, 7.5, 32.85], [-6.49, 6.08, 30.52], [-3.58, -2.33, 28.98], [-4.48, 7.49, 26.36], [-6.49, 6.07, 24.65], [-3.51, -2.36, 22.71], [-4.32, 7.5, 20.66], [-6.58, 6.89, 18.73], [-10.3, 0.77, 34.39], [-8.06, -0.26, 32.85], [-2.24, 6.46, 30.52], [-10.3, 0.77, 28.98], [-8.06, -0.26, 26.36], [-2.24, 6.46, 24.65], [-10.31, 0.83, 22.72], [-7.98, -0.22, 20.94], [-2.14, 6.31, 18.82], [-8.51, 4.65, 34.39], [-6.27, 3.62, 32.85], [-8.28, 2.2, 30.52], [-8.51, 4.65, 28.98], [-6.27, 3.62, 26.36], [-8.29, 2.19, 24.65], [-8.49, 4.6, 22.47], [-6.25, 3.62, 18.68], [-8.94, 1.72, 18.73]], "largest_force_eV_per_A": 0.046}, "notes_on_the_results": {"warnings": ["Sb₂Te has few states at its Fermi level, which its faces, strain or doping can therefore move, and it's calculated without spin–orbit coupling. On this k-mesh its slab shows a gap of 0.14 eV, within which that level is unsure, and the standard errors allow half of it.", "The joined cell has rearranged, moving an atom of Sb in Sb₂Te by 2.0 Å, and another search could end elsewhere.", "The crystals have begun to react or mix, and the values include that. These atoms have lost at least half of their shortest bonds to their own crystal, and are bonded to the other: 1 Sb of Sb₂Te (from Te to Nb)."]}, "run_times": ["structure search with the learned potential PET-MAD and D3 (167 atoms): 230 s on 16 vCPUs (AMD EPYC).", "r²SCAN+rVV10 relaxation of a slab in our DFT code, 7 runs (63 to 167 atoms): 29 to 1,384 s each on 16 vCPUs (AMD EPYC, Intel Xeon).", "r²SCAN+rVV10 single point of a slab in our DFT code, 3 runs (167 atoms): 450 to 887 s each on 60 vCPUs (AMD EPYC, Intel Xeon).", "r²SCAN+rVV10 single point of a slab in our DFT code, 4 runs (63 to 104 atoms): 79 to 262 s each on 16 vCPUs (AMD EPYC)."]}